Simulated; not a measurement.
{"formula": "ZnMnSe2", "space_group": "R3m", "property": "effective masses", "method": {"name": "r²SCAN without spin–orbit coupling or phonons, as the bare bands' conductivity masses, averaged over each edge's carriers at 300 K", "program": "The DFT code and BoltzTraP2 26.3.1", "known_error": "We have no test on magnets, whose masses depend strongly on the functional."}, "notes": ["A carrier's mass is the harmonic mean over directions.", "The distance to the next band is the least at one k-point, among the states within 0.1 eV of the edge.", "The masses are averaged over magnetic domains.", "The moments are held in their order, which a real crystal may have lost at 300 K. Another order, even of nearly the same energy, can halve or double a heavy mass.", "The magnetic cell is 4 times as large as the crystal's primitive cell. That folds the bands, so the next band can be the same one, brought from another wavevector.", "The remaining notes are on the crystal's structure and ground state.", "r²SCAN can choose the wrong magnetic order, or give one to a crystal that really has none."], "caution": "The crystal's structure or ground state is in some doubt; see the notes after the results.", "values": {"electron_mass_mₑ": 0.2, "electron_masses_by_direction_mₑ": {"in the ab plane": 0.18, "along c": 0.28}, "electron_density_of_states_mass_mₑ": 0.2, "effective_density_of_conduction_states_at_300_K_per_cm3": 2.2e+18, "distance_to_the_next_conduction_band_of_its_spin_eV": 0.33, "hole_mass_mₑ": 0.82, "hole_masses_by_direction_mₑ": {"in the ab plane": 1.3, "along c": 0.47}, "hole_density_of_states_mass_mₑ": 1.6, "effective_density_of_valence_states_at_300_K_per_cm3": 4.9e+19, "distance_to_the_next_valence_band_of_its_spin_eV": 0.19}, "structure": {"cell": {"a": 4.052, "c": 20.132}, "sites": [["Zn", "3a", 0, 0, 0], ["Mn", "3a", 0, 0, 0.4994], ["Se", "3a", 0, 0, 0.3732], ["Se", "3a", 0, 0, 0.8779]], "relaxed_in": "r²SCAN", "starting_structure": "a calculated one from the Materials Project"}, "ground_state": {"method": "r²SCAN", "program": "dft", "energy_above_hull_meV_per_atom": 14, "magnetic_order": "antiferromagnetic"}, "notes_on_the_results": {"notes": ["The remaining notes are on the crystal's structure and ground state.", "A non-collinear magnetic order, of which none was calculated, is likely to be lower.", "In its magnetic order, a distortion shifts atoms by up to 0.02 Å, which is averaged out in the structure that is given.", "Without a U, the gap in r²SCAN of a compound with moments on an open d shell can be several times too narrow."]}, "run_times": {"this_property": ["r²SCAN single point with band energies, 6 runs (16 atoms, 128 k-points, spin-polarised): from 42 s (bands at 50 k-points) to 2.8 min (bands at 320 k-points) on 16 vCPUs (AMD EPYC), summing to 11 min.", "BoltzTraP2, band interpolation and Boltzmann transport (16 atoms, 10 bands, 765 irreducible k-points): 33 s on 4 vCPUs (AMD EPYC).", "Together these used 2.9 vCPU-hours."]}}